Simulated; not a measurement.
{"formula": "ZnGeSe2", "space_group": "P3m1", "property": "large polarons", "method": {"name": "r²SCAN+rVV10, by Fröhlich's model and Feynman's solution of it, from the band masses, the Born charges and the vibrations at Γ, with the response to a field in r²SCAN", "program": "dft", "known_error": "In our tests on six simple semiconductors and halides, the electrons' coupling lay within 20% of the value that follows from measurements in five (listed by Devreese, arXiv:cond-mat/0004497) and was half of it in CuCl (whose measured phonon we took from memory), and holes, edges of d or f bands and compounds of Pb, Bi or Po weren't tested."}, "notes": ["Spin–orbit coupling is left out. Where an edge is made of the levels of Se, other than s levels, it can change that carrier's mass severalfold, and the other values change with the mass.", "Masses are in electron masses, at the polar phonons' energy from each band edge, and α is the Fröhlich coupling. The model leaves out short-range forces, which can trap a carrier whatever its α.", "Here k is in the reciprocal vectors of the cell that is given.", "The remaining notes are on the crystal's structure and ground state.", "The gap in r²SCAN+rVV10 is typically 20 to 30% too narrow, by our tests."], "caution": "Some of these results are doubtful; see the notes after them.", "values": {"electron_frohlich_coupling": 0.744, "electron_polaron_binding_meV": 16, "electron_polaron_mass_m_e": 0.33, "hole_frohlich_coupling": 1.12, "hole_polaron_binding_meV": 25, "hole_polaron_mass_m_e": 0.76, "mean_longitudinal_polar_phonon_meV": 22}, "structure": {"cell": {"a": 3.956, "c": 6.824}, "sites": [["Zn", "1a", 0, 0, 0], ["Ge", "1b", "1/3", "2/3", 0.4452], ["Se", "1a", 0, 0, 0.6378], ["Se", "1c", "2/3", "1/3", 0.1261]], "relaxed_in": "r²SCAN+rVV10", "starting_structure": "a calculated one from the Alexandria database"}, "ground_state": {"method": "r²SCAN+rVV10", "program": "dft", "energy_above_hull_meV_per_atom": 82, "magnetic_order": "none"}, "notes_on_the_results": {"notes": ["ε∞ is 10.62 and ε₀ is 23.6, and 1/ε∞ − 1/ε₀, as a mean over directions, is 0.0507. The longitudinal polar modes that screen most lie between 7 and 30 meV. One mean stands for them only roughly.", "Electrons, at Γ: the conductivity mass is 0.27, and α uses ⟨√m⟩² = 0.35. Summed over the polar modes, α is 0.74, and with a mean phonon of 22 meV the length √(ħ/2mω) is 22.3 Å. The polaron is bound by 16.4 meV, and its mass is 0.33. With the band's anisotropy, the coupling is taken to add to the polaron's mass as α = 1.00 would in a round band. By direction and band, the masses run from about 0.18 to 2.9 or more, so one mass stands for them only roughly. Another valley at M, 0.15 eV further from the gap, is left out.", "Holes, at a point near k = (0.06, 0.06, 0.5): the conductivity mass is 0.58, and α uses ⟨√m⟩² = 0.75. Summed over the polar modes, α is 1.12, and with a mean phonon of 22 meV the length √(ħ/2mω) is 15.3 Å. The polaron is bound by 24.8 meV, and its mass is 0.76. With the band's anisotropy, the coupling is taken to add to the polaron's mass as α = 1.48 would in a round band. By direction and band, the masses run from about 0.31 to 5.3 or more, so one mass stands for them only roughly.", "With so narrow a calculated gap, ε∞ and a light band's mass can be far off, and the polarons' values with them."]}, "run_times": {"this_property": ["r²SCAN+rVV10 finite-difference Γ-point phonons with their ground state (4 atoms, 196 k-points): 15 s on 16 vCPUs (Intel Xeon).", "r²SCAN DFPT permittivity and Born charges with their ground state (4 atoms, 196 k-points, 600-point k-mesh for the density and further k-points of its own for the field's response): 63 s on 4 vCPUs (Intel Xeon).", "r²SCAN+rVV10 single point with band energies, 6 runs (4 atoms, 144 k-points): from 5 s (bands at 6 k-points) to 12 s (bands at 197 k-points) on 4 vCPUs (Intel Xeon), summing to 43 s.", "Together these used 11 vCPU-minutes."]}}